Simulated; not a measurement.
{"material": "amorphous As₁₇Te₈₃", "nominal_atomic_percent": {"As": 17.0, "Te": 83.0}, "how_its_cells_were_made": "A learned potential (a NEP) cooled 6 melts of about 100 atoms (starting temperature 1200 K) at 0.7 to 2.1 K/ps, under 0.3 GPa, and another, PET-MAD, annealed them. VASP, in r²SCAN+rVV10 without spin, then relaxed each glass's atoms and volume at 0 K. The melts were cooled under a load, which was chosen to bring six trial glasses near their measured densities. So fast a quench leaves more disorder than a real glass has, and the composition may really crystallise or unmix.", "cell": "Number 2 of 6. One cell's values scatter about the glass's.", "atoms_in_the_cell": {"As": 16, "Te": 81}, "structure": {"method": "A learned potential's quench, last relaxed in r²SCAN+rVV10 by our DFT code.", "cubic_cell_side_angstrom": 15.142, "positions_angstrom": {"As": [[5.15, 4.94, 0.39], [5.94, 8.72, 2.05], [11.48, 5.45, 0.59], [12.39, 5.81, 9.66], [7.06, 10.82, 8.39], [6.64, 5.66, 12.26], [9.58, 1.74, 5.73], [0.33, 5.15, 7.0], [10.91, 3.8, 9.27], [15.09, 13.41, 11.26], [11.06, 0.23, 6.99], [10.82, 14.41, 2.88], [5.09, 12.46, 8.33], [8.73, 6.41, 3.61], [0.33, 7.98, 13.25], [13.05, 8.08, 2.73]], "Te": [[6.01, 1.41, 13.81], [8.66, 2.97, 2.41], [0.82, 13.49, 14.93], [12.9, 12.82, 9.89], [5.27, 12.44, 14.37], [2.62, 6.67, 3.38], [9.66, 1.16, 0.58], [13.15, 8.9, 12.36], [7.39, 1.47, 7.17], [7.28, 14.49, 0.06], [3.93, 0.35, 7.89], [13.62, 9.55, 9.55], [12.75, 2.46, 0.71], [0.26, 8.7, 5.56], [11.8, 2.96, 12.18], [1.11, 12.41, 4.9], [12.36, 5.54, 3.08], [6.31, 3.5, 5.6], [2.49, 14.77, 4.38], [9.61, 12.24, 2.02], [14.04, 12.09, 3.2], [11.47, 0.03, 10.71], [9.39, 14.15, 8.66], [12.35, 13.52, 5.0], [7.77, 3.9, 10.68], [8.29, 12.25, 6.54], [0.55, 0.67, 10.3], [11.79, 11.62, 0.41], [6.8, 12.95, 11.46], [11.74, 8.1, 0.47], [3.58, 9.37, 3.08], [0.39, 3.7, 13.01], [3.08, 9.05, 10.57], [3.76, 4.97, 8.96], [1.87, 1.36, 13.66], [8.82, 5.36, 0.93], [13.98, 1.27, 4.65], [13.75, 14.08, 13.39], [5.54, 7.07, 10.32], [3.23, 11.14, 7.04], [6.45, 5.51, 7.55], [4.42, 4.43, 13.04], [5.41, 8.2, 14.66], [1.28, 6.97, 11.03], [8.6, 14.92, 4.21], [6.08, 6.48, 3.49], [3.68, 12.35, 1.54], [14.6, 4.4, 9.41], [2.76, 6.05, 0.7], [12.68, 2.07, 8.22], [10.53, 11.57, 13.07], [12.49, 5.82, 12.3], [11.44, 9.29, 4.51], [9.43, 7.87, 12.97], [9.43, 7.69, 10.16], [5.86, 11.36, 4.86], [0.3, 10.84, 0.44], [2.94, 3.2, 4.77], [6.66, 0.58, 11.09], [2.33, 1.75, 1.16], [9.04, 8.97, 3.2], [4.96, 14.15, 3.21], [2.17, 7.08, 7.31], [9.15, 2.87, 12.96], [13.46, 6.71, 6.18], [1.46, 10.99, 9.22], [4.99, 2.53, 1.52], [9.81, 14.22, 12.87], [10.75, 4.7, 6.7], [7.54, 9.78, 13.8], [14.1, 0.43, 1.99], [1.89, 10.06, 13.32], [10.79, 9.91, 9.36], [0.29, 3.65, 4.04], [13.86, 10.67, 6.74], [14.8, 4.35, 0.39], [6.29, 9.08, 6.59], [3.42, 0.75, 10.57], [8.94, 6.85, 6.69], [4.21, 12.13, 10.76], [2.34, 2.69, 7.45]]}}, "density": {"method": "The volume that VASP's r²SCAN+rVV10 gave after the learned potential's quench.", "known_error": "It was about 4% under the measured density in 32 chalcogenide glasses and films.", "g_per_cm3": 5.52}, "thermal_conductivity": {"method": "Calculated by the harmonic theory of Allen and Feldman, in r²SCAN+rVV10 without spin, by our plane-wave PAW DFT code. That relaxed the cell's atoms again at its volume, to 0.003 eV/Å, and found its force constants by perturbation theory, at 300 eV and Γ. They were interpolated to 4×4×4 wavevectors. The long-ranged forces of the Born charges are left out in this cell, where the filled and empty levels at that k-point, which may be a defect's, lie within 0.5 eV, and the levels there are smeared by 0.05 eV. A mode's diffusivity sums its couplings to the others by the heat flux, and we gave that sum's delta function a Gaussian's standard deviation of 0.27 meV, which is four spacings of the lower half of the modes. The modes have Bose–Einstein statistics, and the structure is frozen at every temperature. Anharmonicity, the long free paths of sound waves, any electrons' heat and a film's interfaces are left out.", "known_error": "It usually reads low, and it failed its check on changes. For about 35 chalcogenide glasses and films at room temperature, it gave a median of about 0.75 of the measured value, and 0.6 to 1.15 for eight in ten. Most bulk selenides read about 0.7, as did Ge₂Sb₂Te₅, the best-measured film, while one laboratory's films and two Te-rich glasses mostly read high. It followed the changes among bulk Ge–Ga–Se glasses, but among like tellurides it did worse than assuming none. Other temperatures are unchecked, and many such glasses soften or crystallise below 600 K.", "at_300_k_w_per_m_k": 0.134, "along_x_y_and_z_at_300_k_w_per_m_k": [0.138, 0.132, 0.132], "by_temperature_w_per_m_k": {"100 K": 0.127, "150 K": 0.131, "200 K": 0.133, "250 K": 0.133, "300 K": 0.134, "400 K": 0.134, "500 K": 0.134, "600 K": 0.134}}, "notes_on_the_results": {"remarks": ["2 of the 6 melts showed Bragg peaks at first, and ended amorphous only when cooled again, faster."]}, "run_times": ["r²SCAN+rVV10 relaxation, perturbation theory and Allen–Feldman sums in our DFT code (97 atoms): 3,641 s on 16 vCPUs (AMD EPYC)."]}